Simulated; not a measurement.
{"formula": "SnSbF5", "space_group": "Pbcm", "property": "lattice thermal conductivity", "of": {"temperature_K": 600}, "method": {"name": "the phonons' Boltzmann equation by relaxation times, with three-phonon and isotope scattering, and wave-like tunnelling between branches, on forces from r²SCAN+rVV10", "program": "The DFT code and phono3py 4.13, with our own scripts for the force constants", "known_error": "In our tests near 300 K, some in PBEsol, crystals that were too anharmonic for this method or had imaginary modes came out at 0.3 to 4 times the measured value."}, "notes": ["The crystal is taken as perfectly ordered, and any mixing of its elements on one kind of site, as in a solid solution, would usually lower the conductivity, and greatly if their masses differ widely.", "An element's sites are numbered in the order in which the structure lists them.", "Wavevectors q are in the reciprocal axes of the conventional cell.", "The values leave out spin–orbit coupling.", "The remaining notes are on the crystal's structure and ground state.", "The gap of a halide in r²SCAN+rVV10 is typically 25 to 35% too narrow, by our tests."], "caution": "Some of these results are doubtful; see the notes after them.", "values": {"conductivity_W_per_m_K": null}, "structure": {"cell": {"a": 4.642, "b": 8.894, "c": 10.752}, "sites": [["Sn", "4c", 0.0116, 0.25, 0], ["Sb", "4d", 0.4537, 0.5211, 0.25], ["F", "4d", 0.1915, 0.693, 0.25], ["F", "8e", 0.1524, 0.0411, 0.615], ["F", "8e", 0.3649, 0.1672, 0.1094]], "relaxed_in": "r²SCAN+rVV10", "starting_structure": "a guess, made by putting other elements into another crystal's structure, and relaxing or resizing it with learned potentials"}, "ground_state": {"method": "r²SCAN+rVV10", "program": "dft", "energy_above_hull_meV_per_atom": 0, "magnetic_order": "none"}, "notes_on_the_results": {"notes": ["The conductivity isn't settled, since the fitted force constants give imaginary phonons, among them one of 1i cm⁻¹ at q = (1/2, 0, 0) (in the Brillouin zone of Pbcm), with 70% of its kinetic energy on F (32% on F3 and 31% on F2) and 26% on Sb, which may be the fit's error or a real instability.", "With the imaginary modes simply left out, phono3py gives 0.86 W/(m K) at 600 K, as a mean over directions, with principal values from 0.62 to 1.1. That is by relaxation times and tunnelling, and without four-phonon scattering. It may be far off, and counts as no value. In our test in DFT, five real crystals with modes of up to 110i cm⁻¹ came out at 0.3 to 1.9 times their measured conductivities.", "In its harmonic spectrum, by frozen waves, a mode at Γ or on the zone's boundary is too soft, beside the calculation's noise, to be sure of its frequency or that it's real.", "The remaining notes are on the crystal's structure and ground state.", "Learned potentials relaxed some other structures of this formula and put them higher, and DFT didn't calculate them, so one may still be lower."]}, "run_times": {"this_property": ["Drawing of randomly displaced supercells: 1 s on 4 vCPUs (AMD EPYC).", "r²SCAN+rVV10 single point, 54 runs: from 9 s (84 atoms, 2 k-points) to 36 s (140 atoms, 4 k-points) on 16 vCPUs, summing to 15 min.", "r²SCAN DFPT permittivity and Born charges with their ground state (28 atoms, 24 k-points, further k-points of its own for the field's response): 32 s on 16 vCPUs (AMD EPYC).", "phono3py, harmonic phonons, after a fit of force constants to given forces (28 atoms, 225 q-points): 71 s on 16 vCPUs (AMD EPYC).", "phono3py, phonon Boltzmann transport by relaxation times with three-phonon scattering, after a fit of force constants to given forces (28 atoms, 225 q-points): 2.8 min on 16 vCPUs (Intel Xeon).", "Together these used 5.3 vCPU-hours."]}}